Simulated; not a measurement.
{"series": "The ions of NiI₂₋ₙ(NH2)ₙ, in the gas", "what_changes": "the number of I ligands that NH2 replaces, n", "about": "These values are gathered from the members' own records, and the series may have further members that aren't given here. A pair of members is compared in the methods that have both. The methods disagree on it if two put it in opposite orders, each by more than any stated margin, and it's otherwise too close to tell if one is within that margin. Signs are counted likewise. A percentage is null where the mean size is within the margin. Agreement between methods doesn't show that they're right.", "quantities": [{"quantity": "the vertical ionisation energy, in eV", "methods_and_checks": ["Single points in PySCF, in a triple-zeta basis with diffuse functions (quadruple zeta for CCSD(T)), on ωB97X-D3(BJ) structures, with a shared spin–orbit shift and, unless the value is vertical, zero-point energy. A member may never have been made. The check that follows covers only the members that are marked as within it. On 24 measured vertical ionisation energies of transition metals' compounds (d⁰ and d¹⁰ halides and oxides, metallocenes and two carbonyls), ωB97M-V is off by a mean of 0.22 eV (2.3%), which passes the limit of 5% that was set beforehand, as do its trends."], "members": [{"member": "NiI2", "ωB97M-V": 9.43, "PBE0-D3(BJ)": 9.29, "r²SCAN-D4": 9.12, "B2GP-PLYP-D3(BJ)": 8.86, "CCSD(T)": 9.56}, {"member": "NiI(NH2)", "note": "In r²SCAN-D4, NiI(NH2)⁺ at the neutral's structure slid away from the electronic state that it started in.", "ωB97M-V": 8.98, "PBE0-D3(BJ)": 8.93, "r²SCAN-D4": 8.72, "B2GP-PLYP-D3(BJ)": 9.11, "CCSD(T)": 9.0}, {"member": "Ni(NH2)2", "note": "In ωB97M-V, Ni(NH2)2⁺ at the neutral's structure is a mixture of spins (⟨S²⟩ is 1.53, against 0.75 for a pure doublet), and no energy is corrected for that.", "ωB97M-V": 8.38, "PBE0-D3(BJ)": 8.22, "r²SCAN-D4": 8.05, "B2GP-PLYP-D3(BJ)": 8.63, "CCSD(T)": 8.37}], "agreement": {"margin": 0.05, "all methods": {"on_each_member's_sign": {"agree": 3, "disagree": 0}, "on_each_pair's_order": {"agree": 2, "disagree": 1}}, "PBE0-D3(BJ) against ωB97M-V": {"on_each_member's_sign": {"agree": 3, "disagree": 0}, "on_each_pair's_order": {"agree": 3, "disagree": 0}, "mean_difference": -0.117, "mean_absolute_difference_as_percent_of_the_mean_size": 1.3, "mean_absolute_difference_in_changes_between_members_as_percent_of_their_mean_size": 10.5}, "r²SCAN-D4 against ωB97M-V": {"on_each_member's_sign": {"agree": 3, "disagree": 0}, "on_each_pair's_order": {"agree": 3, "disagree": 0}, "mean_difference": -0.3, "mean_absolute_difference_as_percent_of_the_mean_size": 3.4, "mean_absolute_difference_in_changes_between_members_as_percent_of_their_mean_size": 6.7}, "B2GP-PLYP-D3(BJ) against ωB97M-V": {"on_each_member's_sign": {"agree": 3, "disagree": 0}, "on_each_pair's_order": {"agree": 2, "disagree": 1}, "mean_difference": -0.0633, "mean_absolute_difference_as_percent_of_the_mean_size": 3.5, "mean_absolute_difference_in_changes_between_members_as_percent_of_their_mean_size": 78.1}, "CCSD(T) against ωB97M-V": {"on_each_member's_sign": {"agree": 3, "disagree": 0}, "on_each_pair's_order": {"agree": 3, "disagree": 0}, "mean_difference": 0.0467, "mean_absolute_difference_as_percent_of_the_mean_size": 0.6, "mean_absolute_difference_in_changes_between_members_as_percent_of_their_mean_size": 13.3}}}, {"quantity": "the adiabatic ionisation energy, in eV", "methods_and_checks": ["Single points in PySCF, in a triple-zeta basis with diffuse functions (quadruple zeta for CCSD(T)), on ωB97X-D3(BJ) structures, with a shared spin–orbit shift and, unless the value is vertical, zero-point energy. A member may never have been made. Each ion has the lowest form that any start reached. Other isomers weren't searched for, and may lie lower. The check that follows covers only the members that are marked as within it. On 23 measured adiabatic ionisation energies of transition metals' compounds (small oxides, carbonyls, Cp compounds and three monofluorides), ωB97M-V is off by a mean of 0.22 eV (2.9%), which passes the limit of 5% that was set beforehand, as do its trends."], "members": [{"member": "NiI2", "note": "NiI2⁺ has 1 new I–I contact at a bonding distance (2.66 Å). So this value isn't comparable with an intact ion's. With the spin–orbit shift, which the relaxation lacks, the relaxed NiI2⁺ is 0.05 eV higher than at the neutral's structure, so it may not be the lowest form. In r²SCAN-D4 the adiabatic ionisation energy is above the vertical one, by up to 0.71 eV in electronic energy, which a method's own lowest structures and states couldn't give. These are single points on ωB97X-D3(BJ)'s, so at least one of the two values is poor there.", "ωB97M-V": 9.48, "PBE0-D3(BJ)": 9.6, "r²SCAN-D4": 10.09, "B2GP-PLYP-D3(BJ)": 9.02, "CCSD(T)": 9.44}, {"member": "NiI(NH2)", "note": "NiI(NH2)⁺ has 1 new I–N contact at a bonding distance (2.08 Å). So this value isn't comparable with an intact ion's. The methods disagree on the spin of NiI(NH2)⁺: the quartet is lower in r²SCAN-D4, by up to 0.55 eV. The relaxed NiI(NH2)⁺ is taken as the doublet in every method. In r²SCAN-D4 the adiabatic ionisation energy is above the vertical one, by up to 0.60 eV in electronic energy, which a method's own lowest structures and states couldn't give. These are single points on ωB97X-D3(BJ)'s, so at least one of the two values is poor there.", "ωB97M-V": 9.0, "PBE0-D3(BJ)": 9.16, "r²SCAN-D4": 9.62, "B2GP-PLYP-D3(BJ)": 8.6, "CCSD(T)": 9.0}, {"member": "Ni(NH2)2", "note": "The methods disagree on the spin of Ni(NH2)2⁺: the quartet is lower in B2GP-PLYP-D3(BJ), by up to 0.61 eV. The relaxed Ni(NH2)2⁺ is taken as the doublet in every method. In ωB97M-V, Ni(NH2)2⁺ is a mixture of spins (⟨S²⟩ is 1.59, against 0.75 for a pure doublet), and no energy is corrected for that.", "ωB97M-V": 8.35, "PBE0-D3(BJ)": 8.2, "r²SCAN-D4": 8.07, "B2GP-PLYP-D3(BJ)": 8.53, "CCSD(T)": 8.37}], "agreement": {"margin": 0.05, "all methods": {"on_each_member's_sign": {"agree": 3, "disagree": 0}, "on_each_pair's_order": {"agree": 3, "disagree": 0}}, "PBE0-D3(BJ) against ωB97M-V": {"on_each_member's_sign": {"agree": 3, "disagree": 0}, "on_each_pair's_order": {"agree": 3, "disagree": 0}, "mean_difference": 0.0433, "mean_absolute_difference_as_percent_of_the_mean_size": 1.6, "mean_absolute_difference_in_changes_between_members_as_percent_of_their_mean_size": 27.4}, "r²SCAN-D4 against ωB97M-V": {"on_each_member's_sign": {"agree": 3, "disagree": 0}, "on_each_pair's_order": {"agree": 3, "disagree": 0}, "mean_difference": 0.317, "mean_absolute_difference_as_percent_of_the_mean_size": 5.6, "mean_absolute_difference_in_changes_between_members_as_percent_of_their_mean_size": 79.6}, "B2GP-PLYP-D3(BJ) against ωB97M-V": {"on_each_member's_sign": {"agree": 3, "disagree": 0}, "on_each_pair's_order": {"agree": 3, "disagree": 0}, "mean_difference": -0.227, "mean_absolute_difference_as_percent_of_the_mean_size": 3.9, "mean_absolute_difference_in_changes_between_members_as_percent_of_their_mean_size": 56.6}, "CCSD(T) against ωB97M-V": {"on_each_member's_sign": {"agree": 3, "disagree": 0}, "on_each_pair's_order": {"agree": 3, "disagree": 0}, "mean_difference": -0.00667, "mean_absolute_difference_as_percent_of_the_mean_size": 0.2, "mean_absolute_difference_in_changes_between_members_as_percent_of_their_mean_size": 5.3}}}, {"quantity": "the adiabatic electron affinity, in eV", "methods_and_checks": ["Single points in PySCF, in a triple-zeta basis with diffuse functions (quadruple zeta for CCSD(T)), on ωB97X-D3(BJ) structures, with a shared spin–orbit shift and, unless the value is vertical, zero-point energy. A member may never have been made. Each ion has the lowest form that any start reached. Other isomers weren't searched for, and may lie lower. The check that follows covers only the members that are marked as within it. On 36 measured adiabatic electron affinities of transition metals' compounds (mostly oxides and carbonyls, with only two halides), ωB97M-V is off by a mean of 0.20 eV (9.8%), which passes the limit of 12% that was set beforehand, as do its trends."], "members": [{"member": "NiI2", "ωB97M-V": 3.43, "PBE0-D3(BJ)": 3.19, "r²SCAN-D4": 2.87, "B2GP-PLYP-D3(BJ)": 3.88, "CCSD(T)": 3.42}, {"member": "NiI(NH2)", "ωB97M-V": 2.22, "PBE0-D3(BJ)": 2.07, "r²SCAN-D4": 1.99, "B2GP-PLYP-D3(BJ)": 2.77, "CCSD(T)": 2.39}, {"member": "Ni(NH2)2", "note": "In the reference determinant of B2GP-PLYP-D3(BJ), Ni(NH2)2⁻ is a mixture of spins (⟨S²⟩ is 1.30, against 0.75 for a pure doublet), which makes B2GP-PLYP-D3(BJ) less sure. Ni(NH2)2⁻ keeps 2 imaginary modes, of up to 131i cm⁻¹, which pushing the atoms that way didn't remove.", "ωB97M-V": 1.23, "PBE0-D3(BJ)": 1.1, "r²SCAN-D4": 1.12, "B2GP-PLYP-D3(BJ)": 1.05, "CCSD(T)": 1.45}], "agreement": {"margin": 0.05, "all methods": {"on_each_member's_sign": {"agree": 3, "disagree": 0}, "on_each_pair's_order": {"agree": 3, "disagree": 0}}, "PBE0-D3(BJ) against ωB97M-V": {"on_each_member's_sign": {"agree": 3, "disagree": 0}, "on_each_pair's_order": {"agree": 3, "disagree": 0}, "mean_difference": -0.173, "mean_absolute_difference_as_percent_of_the_mean_size": 7.6, "mean_absolute_difference_in_changes_between_members_as_percent_of_their_mean_size": 5.0}, "r²SCAN-D4 against ωB97M-V": {"on_each_member's_sign": {"agree": 3, "disagree": 0}, "on_each_pair's_order": {"agree": 3, "disagree": 0}, "mean_difference": -0.3, "mean_absolute_difference_as_percent_of_the_mean_size": 13.1, "mean_absolute_difference_in_changes_between_members_as_percent_of_their_mean_size": 20.5}, "B2GP-PLYP-D3(BJ) against ωB97M-V": {"on_each_member's_sign": {"agree": 3, "disagree": 0}, "on_each_pair's_order": {"agree": 3, "disagree": 0}, "mean_difference": 0.273, "mean_absolute_difference_as_percent_of_the_mean_size": 17.2, "mean_absolute_difference_in_changes_between_members_as_percent_of_their_mean_size": 33.2}, "CCSD(T) against ωB97M-V": {"on_each_member's_sign": {"agree": 3, "disagree": 0}, "on_each_pair's_order": {"agree": 3, "disagree": 0}, "mean_difference": 0.127, "mean_absolute_difference_as_percent_of_the_mean_size": 5.8, "mean_absolute_difference_in_changes_between_members_as_percent_of_their_mean_size": 10.5}}}, {"quantity": "the peak of the total cross section for ionisation by electrons, in Å²", "methods_and_checks": ["The binary-encounter-Bethe (BEB) model, on PySCF's Hartree–Fock orbitals with its threshold moved to DFT's ionisation energy, or on G₀W₀'s levels from ωB97X-D3(BJ). Both have core potentials beyond Ne. On 1 measured peak cross section of a transition metal's compound, BEB on Hartree–Fock's levels is off by 0.30 Å² (2.0%), but that is too few to judge."], "members": [{"member": "NiI2", "BEB on Hartree–Fock's levels": 13.2, "BEB on G₀W₀'s levels": 13.6}, {"member": "NiI(NH2)", "BEB on Hartree–Fock's levels": 10.8, "BEB on G₀W₀'s levels": 11.6}, {"member": "Ni(NH2)2", "BEB on Hartree–Fock's levels": 8.19, "BEB on G₀W₀'s levels": 9.78}], "agreement": {"BEB on G₀W₀'s levels against BEB on Hartree–Fock's levels": {"on_each_member's_sign": {"agree": 3, "disagree": 0}, "on_each_pair's_order": {"agree": 3, "disagree": 0}, "mean_difference": 0.93, "mean_absolute_difference_as_percent_of_the_mean_size": 8.7, "mean_absolute_difference_in_changes_between_members_as_percent_of_their_mean_size": 23.8}}}, {"quantity": "the mean static electronic polarisability, in Å³", "methods_and_checks": ["ωB97M-V without its VV10 term, in PySCF, with all electrons in x2c-TZVPPall and diffuse functions. The polarisability is the electronic part alone, from the dipole in small static fields. The check that follows covers only the members that are marked as within it. On 16 measured polarisabilities (of hydrides, halides, three metallocenes and OsO4), ωB97M-V is off by a mean of 0.31 Å³ (3.6%), which passes the limit of 6% that was set beforehand, as do its trends."], "members": [{"member": "NiI2", "ωB97M-V": 15.7}, {"member": "NiI(NH2)", "ωB97M-V": 12.0}, {"member": "Ni(NH2)2", "ωB97M-V": 7.8}]}]}